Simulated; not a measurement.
{"formula": "Ta2PtSe7", "space_group": "C2/m", "property": "relaxed structure and formation energy", "method": {"name": "r²SCAN+rVV10", "program": "dft", "known_error": "On layered crystals in our tests, it missed measured formation enthalpies by 0.08 eV per atom and volumes by 1.9% on average. Its competing phases and elements may have used any of our builds. Put on one zero, their energies agreed within 0.13 meV per atom in nine of ten, but about one magnetic run in fifty ended in another state."}, "notes": ["A learned potential took the relaxation's first steps, and DFT finished it. No distortion of lower symmetry was looked for, except any that an order of spins or orbitals brings, so the crystal may be unstable against one.", "The values with spin–orbit coupling rest on a further run, with no atom moved. All the others leave it out.", "The hull is built from a list of measured and predicted phases of these elements, in the same method. Most of those were relaxed by a learned potential and then loosely by DFT, which in a few left the potential's cell as it was.", "In our tests the cohesive energies of 22 transition metals missed by 0.4 eV per atom on average, and a compound carries its elements' errors in proportion.", "The states at the Fermi level are averaged over about 0.1 eV.", "A label such as Ta1 counts that element's sites, in the structure's order.", "The formation energy is relative to fcc Pt, bcc Ta and trigonal Se.", "Our list of phases has no other structure of this formula, so none was compared."], "values": {"formation_energy_eV_per_atom": -0.719, "energy_above_hull_meV_per_atom": 4, "cohesive_energy_eV_per_atom": 4.89, "band_gap_eV": 0.0, "states_at_fermi_level_per_eV_per_atom": 0.1, "unenhanced_sommerfeld_coefficient_mJ_per_K2_per_mol_of_atoms": 0.24, "density_g_per_cm3": 8.23, "volume_Å3_per_atom": 22.39, "magnetic_order": "none", "formation_energy_with_spin_orbit_eV_per_atom": -0.712, "band_gap_with_spin_orbit_eV": 0.0, "states_at_fermi_level_with_spin_orbit_per_eV_per_atom": 0.11, "dimensions_of_bonding": 2, "is_polar": false, "nearest_neighbours_Å": {"Ta–Se": 2.49, "Pt–Se": 2.5, "Se–Se": 2.62}, "neighbours": {"Pt": "6 Se at 2.50 to 2.69 Å and 2 Ta at 3.04 Å [PtSe₆ octahedron, angles 78 to 105°]", "Ta1": "6 Se at 2.49 to 2.72 Å and 2 Pt at 3.04 Å [TaSe₆ octahedron, angles 80 to 108°]", "Ta2": "8 Se at 2.63 to 2.77 Å", "Se1": "1 Se at 2.62 Å and 2 Ta at 2.63 Å", "Se2": "1 Se at 2.62 Å, 2 Ta at 2.63 Å and 1 Pt at 2.69 Å", "Se3": "3 Ta (2 at 2.62 and 1 at 2.72 Å)", "Se4": "2 Pt at 2.50 Å (90° apart), 1 Ta at 2.77 Å and 2 Se at 3.13 Å", "Se5": "3 Ta (2 at 2.65 and 1 at 2.75 Å) and 2 Se at 3.13 Å", "Se6": "2 Ta at 2.56 Å and 1 Pt at 2.61 Å", "Se7": "1 Ta at 2.49 Å and 2 Pt at 2.53 Å"}, "shortest_distances_of_other_pairs_Å": {"Pt–Pt": 3.55, "Ta–Ta": 3.55}, "lowest_mixture_of_other_formulas": [{"formula": "Ta2PtSe6", "space_group": "C2/m", "share_of_atoms": 0.45, "formation_energy_eV_per_atom": -0.783, "structure_is_by_analogy": true}, {"formula": "TaSe3", "space_group": "P2_1/m", "share_of_atoms": 0.4, "formation_energy_eV_per_atom": -0.762, "structure_is_from": "the Materials Project"}, {"formula": "PtSe2", "space_group": "P-3m1", "share_of_atoms": 0.15, "formation_energy_eV_per_atom": -0.443, "structure_is_from": "the Materials Project"}], "energy_above_that_mixture_meV_per_atom": 4}, "structure": {"cell": {"a": 14.217, "b": 3.547, "c": 18.822, "beta": 109.31}, "sites": [["Pt", "4i", 0.1899, 0, 0.2093], ["Ta", "4i", 0.2688, 0, 0.908], ["Ta", "4i", 0.3478, 0, 0.6016], ["Se", "4i", 0.0272, 0, 0.4187], ["Se", "4i", 0.0694, 0, 0.2934], ["Se", "4i", 0.1421, 0, 0.9891], ["Se", "4i", 0.2336, 0, 0.6955], ["Se", "4i", 0.2982, 0, 0.4475], ["Se", "4i", 0.3499, 0, 0.1706], ["Se", "4i", 0.4218, 0, 0.8717]], "relaxed_in": "r²SCAN+rVV10", "before_relaxation": {"source": "a calculated one from the Materials Project", "space_group": "C2/m", "cell": {"a": 15.696, "b": 3.574, "c": 18.996, "beta": 109.38}, "sites": [["Pt", "4i", 0.1985, 0, 0.2106], ["Ta", "4i", 0.2652, 0, 0.9069], ["Ta", "4i", 0.3392, 0, 0.6016], ["Se", "4i", 0.0464, 0, 0.4178], ["Se", "4i", 0.0865, 0, 0.2933], ["Se", "4i", 0.1526, 0, 0.99], ["Se", "4i", 0.2331, 0, 0.693], ["Se", "4i", 0.2944, 0, 0.4479], ["Se", "4i", 0.3445, 0, 0.1707], ["Se", "4i", 0.4046, 0, 0.8702]]}}, "notes_on_the_results": {"notes": ["Through its 6 Se, Pt shares edges with 2 Pt and 4 Ta. Through its 6 Se, Ta1 shares edges with 2 Pt and 4 Ta. Through its 8 Se, Ta2 shares faces with 2 Ta, and edges with 2 Pt and 2 Ta.", "The strongest bonds, judged by their lengths, form layers, and the shortest contact between those is Se–Se at 3.40 Å.", "No lower state came from starting with parallel spins.", "It has no gap, as the valence and conduction bands overlap, by at least 0.29 eV.", "With spin–orbit coupling it has no gap, as the valence and conduction bands overlap by at least 0.29 eV. Without it there is none, as they overlap by at least 0.29 eV. The two overlaps come from different k-points, so a change in them needn't all be the coupling's."]}, "run_times": {"relaxation_and_ground_state": ["r²SCAN+rVV10 single point, 4 runs (20 atoms): from 10 s (90 k-points, light settings) to 22 s (90 k-points, spin-polarised, light settings) on 16 vCPUs (AMD EPYC), summing to 67 s.", "r²SCAN+rVV10 relaxation, 2 runs (20 atoms): 46 s (96 k-points, 9 steps) and 54 s (216 k-points, 5 steps) on 16 vCPUs (AMD EPYC).", "r²SCAN+rVV10 single point with band energies, 3 runs (20 atoms, 144 k-points): from 17 s (bands at 24 k-points) to 55 s (bands at 152 k-points) on 16 vCPUs (AMD EPYC), summing to 93 s.", "r²SCAN+rVV10 single point with density of states (20 atoms, 48 k-points, 384-point k-mesh for the density of states): 22 s on 16 vCPUs (AMD EPYC).", "r²SCAN+rVV10+SOC single point with density of states (20 atoms, 48 k-points, 384-point k-mesh for the density of states): 99 s on 16 vCPUs (AMD EPYC).", "r²SCAN+rVV10+SOC single point with band energies (20 atoms, 48 k-points, bands at 10 k-points): 36 s on 16 vCPUs (AMD EPYC).", "Together these used 1.9 vCPU-hours."]}}